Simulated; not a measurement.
{"formula": "Nb6PdGa", "space_group": "Pm-3", "property": "magnetic ground state among collinear orders", "method": {"name": "r²SCAN", "program": "dft", "known_error": "On metals with no moment on V to Ni or in an f shell in our tests, it told rightly whether a magnet has a net moment or is an antiferromagnet in 4 of 7, gave moments to 7 of 18 that have no magnetic order, and made weak magnets' moments several times too large. Its competing phases and elements may have used any of our builds. Put on one zero, their energies agreed within 0.13 meV per atom in nine of ten, but about one magnetic run in fifty ended in another state."}, "notes": ["The moments are spins alone, and a site's is that within a sphere whose radius is about 0.4 of its atom's shortest bond.", "The polarisation is averaged over about 0.1 eV."], "caution": "Some of these results are doubtful; see the notes after them.", "structure": {"cell": {"a": 5.168}, "sites": [["Nb", "6f", 0.2478, 0, 0.5], ["Pd", "1a", 0, 0, 0], ["Ga", "1b", 0.5, 0.5, 0.5]], "relaxed_in": "r²SCAN", "starting_structure": "a calculated one, made by putting other elements into a structure from the Materials Project or the Crystallography Open Database and relaxing it with the learned potential PET-OMat"}, "values": {"magnetic_order": "ferromagnetic", "kind_of_order_is_decided_in_this_method": false, "net_moment_μB_per_formula_unit": 1.7, "magnetisation_T": 0.14, "site_moments_μB": {"Nb": 0.15, "Pd": 0.15}, "spin_polarisation_at_fermi_level_percent": 16, "list_of_orders": [{"order": "parallel spins (0.1 μB on Nb and 0.1 μB on Pd)", "energy_meV_per_magnetic_atom": 0}, {"order": "no moments", "energy_meV_per_magnetic_atom": 3.1}]}, "ground_state": {"method": "r²SCAN", "program": "dft", "energy_above_hull_meV_per_atom": 43}, "notes_on_the_results": {"notes": ["By their coarse meshes of k-points, the list's energies can be several meV off.", "The magnetic order is undecided, since the lowest states are too close to rank with confidence. One of them has no moments, and the values are for another. DFT often gives a metal weak moments that the real one lacks, so this one's may not be real.", "This is the lowest state found from seven collinear starts. The list's distances and energies, per Nb or Pd atom, are from rougher runs with fewer k-points, on the structure relaxed from parallel spins. With the two compared states relaxed and with the full k-points, the best other state lies 3.3 meV per Nb or Pd atom higher."]}}